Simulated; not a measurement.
{"formula": "C13H17FO2", "space_group": "C2", "property": "spin–orbit splittings at the band edges", "method": {"name": "r²SCAN with spin–orbit coupling", "program": "dft", "known_error": "In our tests on 11 semiconductors with no atom heavier than tellurium, r²SCAN's split-off energies were typically 5% under the measured ones (in Carrier and Wei, arXiv:cond-mat/0403409), while its gaps are usually too narrow, and its spin splittings have had only one test against measurement (Sakano et al., arXiv:1205.3005)."}, "notes": ["The bands, and so the gap, were made self-consistent with spin–orbit coupling, with no atom moved.", "Coordinates of k are in the reciprocal axes of the conventional cell.", "The remaining notes are on the crystal's structure and ground state.", "In a crystal of molecules, the gap in r²SCAN+rVV10 was typically 35 to 45% narrower than by G₀W₀ in our tests."], "values": {"r²SCAN_gap_without_the_coupling_eV": 4.39, "r²SCAN_gap_with_the_coupling_eV": 4.39, "valence_top_at": "near k = (1, 0, −0.33)", "conduction_bottom_at": "zone-boundary point k = (1, 0, 0)", "valence_spin_splitting_meV": 0, "valence_spin_splitting_coefficient_α_eV_Å": "under 0.05", "conduction_spin_splitting_meV": 0, "conduction_spin_splitting_coefficient_α_eV_Å": "under 0.05"}, "structure": {"cell": {"a": 16.561, "b": 5.742, "c": 12.509, "beta": 102.43}, "sites": [["C", "4c", 0.0381, 0, 0.3819], ["C", "4c", 0.0591, 0.9649, 0.1896], ["C", "4c", 0.096, 0.913, 0.3103], ["C", "4c", 0.1095, 0.6518, 0.3268], ["C", "4c", 0.1142, 0.3356, 0.9095], ["C", "4c", 0.1238, 0.369, 0.8029], ["C", "4c", 0.1396, 0.5108, 0.985], ["C", "4c", 0.158, 0.5747, 0.7729], ["C", "4c", 0.1754, 0.0503, 0.3414], ["C", "4c", 0.1692, 0.605, 0.6571], ["C", "4c", 0.1749, 0.7154, 0.9589], ["C", "4c", 0.184, 0.7462, 0.8517], ["C", "4c", 0.2411, 0.4545, 0.6404], ["H", "4c", 0.0006, 0.8712, 0.1633], ["H", "4c", 0.0225, 0.9167, 0.6417], ["H", "4c", 0.0292, 0.1886, 0.3744], ["H", "4c", 0.0476, 0.1511, 0.1766], ["H", "4c", 0.0499, 0.5621, 0.3063], ["H", "4c", 0.0637, 0.9608, 0.4679], ["H", "4c", 0.0878, 0.1774, 0.9342], ["H", "4c", 0.1008, 0.9088, 0.1379], ["H", "4c", 0.1043, 0.2329, 0.7426], ["H", "4c", 0.113, 0.5407, 0.6004], ["H", "4c", 0.1391, 0.6099, 0.4114], ["H", "4c", 0.1481, 0.5839, 0.2735], ["H", "4c", 0.1691, 0.2332, 0.3186], ["H", "4c", 0.1952, 0.8469, 0.021], ["H", "4c", 0.1985, 0.8579, 0.567], ["H", "4c", 0.2111, 0.905, 0.8287], ["H", "4c", 0.2323, 0.2679, 0.6478], ["O", "4c", 0.182, 0.842, 0.6371], ["O", "4c", 0.2247, 0.0202, 0.4516], ["F", "4c", 0.1301, 0.4785, 0.0885]], "relaxed_in": "r²SCAN+rVV10", "starting_structure": "a measured one from the Crystallography Open Database"}, "ground_state": {"method": "r²SCAN+rVV10", "program": "dft", "energy_above_hull_meV_per_atom": 185, "magnetic_order": "none"}, "notes_on_the_results": {"notes": ["Without the coupling, neither edge is a threefold level that lies clear of the other bands, so no split-off energy is given.", "Spins at the valence edge: the band's two branches lie within 1 meV of each other. Near the zone-boundary point k = (1, 0, −0.5) they have no splitting that is linear in k, or one with a coefficient under 0.05 eV Å.", "Spins at the conduction edge: the band's two branches lie within 1 meV of each other. Near the zone-boundary point k = (1, 0, 0) they have no splitting that is linear in k, or one with a coefficient under 0.05 eV Å.", "The remaining notes are on the crystal's structure and ground state.", "Its volume ends 7% smaller than in the measured structure from which it began. The calculation leaves out thermal and zero-point expansion."]}, "run_times": {"this_property": ["r²SCAN single point, 2 runs (66 atoms): 16 s (25 k-points) and 33 s (80 k-points) on 16 vCPUs (Intel Xeon).", "r²SCAN single point with band energies, 2 runs (66 atoms, 25 k-points): 29 s (bands at 29 k-points) and 47 s (bands at 57 k-points) on 16 vCPUs (Intel Xeon).", "r²SCAN+SOC single point with band energies (66 atoms, 25 k-points, with a search for the band edges over many further k-points): 74 s on 16 vCPUs (AMD EPYC).", "Together these used 53 vCPU-minutes."]}}